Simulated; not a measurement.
{"formula": "ZrAgInGa", "space_group": "Pmmm", "property": "optical response and colour of a metal", "method": {"name": "r²SCAN", "program": "dft", "known_error": "In our tests on 21 metals, its reflectance near 633 nm missed the measured one by 4 percentage points in the median, but by 19 to 28 in copper, TiN and AuAl₂, and in an earlier test by 38 in VN."}, "notes": ["The spectrum is that of independent particles, without local fields or spin–orbit coupling. The free electrons' damping isn't calculated, but taken as 0.1 eV. The transitions between bands are smeared by 0.1 eV, and their lifetimes, which would smooth peaks and dips, are left out.", "A reflectance is a flat surface's at normal incidence, and the colour is that of its mirror reflection in daylight. They and ε are means over polarisations. The film is free-standing and has that mean ε, and the sunlight is AM1.5G. The sphere is far smaller than the wavelength, and a value for a range is a mean over photon energy.", "r²SCAN puts the filled d bands of Ag too high, so any transitions from them begin too low, in a true metal by some tenths of an eV.", "The lowest plasmon is taken as the first energy at which ε₁ rises through zero with an ε₂ under 2, or under 5 if that zero is sharp. The strongest peak of energy loss can lie far higher. Over 8 eV ε₁ often grazes zero, so the plasmon can be many eV wide, and another zero could have counted. Its energy hasn't been tested against measurement."], "structure": {"cell": {"a": 4.115, "b": 4.158, "c": 4.478}, "sites": [["Zr", "1a", 0, 0, 0], ["Ag", "1g", 0, 0.5, 0.5], ["In", "1d", 0.5, 0, 0.5], ["Ga", "1f", 0.5, 0.5, 0]], "relaxed_in": "r²SCAN", "starting_structure": "a calculated one from the Alexandria database"}, "values": {"unscreened_plasma_energy_of_free_electrons_eV": 4.82, "least_unscreened_plasma_energy_over_polarisations_eV": 3.98, "polarisation_of_plasmon_and_onset": "along a", "lowest_plasmon_eV": 13.33, "interband_onset_eV": null, "reflectance_percent": {"450 nm": 54, "550 nm": 54, "633 nm": 50, "650 nm": 50}, "permittivity_at_633_nm": {"ε1": 7.0, "ε2": 21}, "interband_ε2": {"0.5 eV": 23, "0.75 eV": 22, "1 eV": 21, "1.25 eV": 18, "1.5 eV": 18, "2 eV": 21, "3 eV": 14, "5 eV": 10}, "colour_CIELAB": {"L*": 78, "a*": -2, "b*": -1, "C*": 3}, "sunlight_absorbed_by_an_opaque_piece_percent": 45, "daylight_through_a_10_nm_film_percent": 19, "width_of_hyperbolic_range_eV": 0.0, "absorption_of_a_small_sphere_in_water_um2_per_um3": {"400 to 700 nm": 13, "700 to 1350 nm": 6.1}, "mean_interband_ε2_from_800_to_2500_nm": 21}, "ground_state": {"method": "r²SCAN", "program": "dft", "energy_above_hull_meV_per_atom": 61, "magnetic_order": "none"}, "notes_on_the_results": {"notes": ["The free electrons' plasma energy is 4.82 eV (5.4 along a, 5.0 along b and 4.0 along c). The plasmon is given for light polarised along a, where the crystal conducts best. That polarisation's ε₁ first rises through zero at 1.49 eV, but with an ε₂ of 15 that is too damped to count as a plasmon. The lowest zero that is sharp, or has little loss, is the plasmon at 13.33 eV.", "Up to 8 eV, the mean ε₂ of the transitions between bands has a local peak of 23 at 2.2 eV. For light polarised along a, the ε₂ of the transitions between bands is already over 1 at 0.3 eV, the lowest energy that is looked at, so no onset is given. A clear window, in which it stays under 1 just above the plasmon, is looked for only where the plasmon lies under 5 eV.", "At 633 nm, depending on the polarisation, it reflects 45% along a, 51% along b and 54% along c, a contrast of 9 points.", "The absorption of a small sphere of it in water has no strong, clear peak between 0.5 and 5 eV, but rises to 51 μm² per μm³ by 5 eV. The sphere's plasmon needs ε₁ near −3.5 and a small ε₂.", "From 2.32 eV to 4.29 eV, ε₁ is negative for one polarisation and positive for another, and that is the widest of several such stretches. But to count as hyperbolic it has to be larger in size than ε₂ in both, and no such range is 0.05 eV wide. Within that stretch it comes nearest at 4.00 eV, where ε is 1.2 + 14i along a, 3.4 + 12i along b and −2.5 + 9.1i along c."]}, "run_times": {"this_property": ["r²SCAN single point with independent-particle optics (4 atoms, 784 k-points, 392-point k-mesh for the optics, 58 bands, k·p interpolation between the k-points): 44 s on 4 vCPUs (AMD EPYC)."]}}